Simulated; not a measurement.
{"fragment": "I", "formula": "I", "covered_by": "Ni*, 24 in the cell, or 22.9 a nm²", "face": "δ-Ni₂Si(100)", "about": "Part of a network of reactions for the thermal atomic layer deposition of Ni2Si on itself. The slab was cut from the crystal at rev-vdW-DF2's lattice (a = 5.016, b = 3.715, c = 7.040 Å), and is 6.9 Å thick, with its lowest 44% of atoms held and Ni outermost. In rev-vdW-DF2 it had the lowest surface energy, by only 1 to 3%, of 57 endings of 9 low-index faces that aren't polar, each in its smallest cell, at chemical potentials midway between those of the film's equilibria with its two neighbouring solids. In rev-vdW-DF2's tests of this slab with Cl, CO and an adatom, a finer k-mesh than the energies' moved an energy of adsorption by up to 0.007 eV (0.5%), a wider cell (where the site was the same) by 0.009 eV (0.7%), and more held layers by 0.07 eV (5.0%), where the percentages are of those energies' mean size. The film is taken to be this form of the crystal, though it may grow in another, or be amorphous.", "method": "Plane-wave PAW DFT in our DFT code. rev-vdW-DF2 made the structures and vibrations, from starts that learned potentials proposed, and r²SCAN+rVV10, optB88-vdW and RPBE are single points on those structures. optB88-vdW is close kin to rev-vdW-DF2, so their agreement shows little. RPBE has no dispersion, so it binds large fragments too weakly, to the slab and to each other. A star marks what is adsorbed. Energies are electronic, with no zero-point energy unless they say so. PET-MAD ran with D3 dispersion. The slab is Ni48Si24, with its lowest 32 atoms held, in a cell of 1.05 nm² by 25 Å, with a dipole correction. Its k-mesh is 2×2 shifted for structures and 3×3 for energies, which are extrapolated from a Gaussian smearing of 0.2 eV. Each energy had a search for lower electronic states. rev-vdW-DF2's also tested for a magnet, and the other methods have spin only where it found one. In a bond or a structure the slab's atoms are marked (s) and the layer's (l), and z is from the slab's highest atom under the layer alone. Atoms count as bonded within 1.22 times the sum of their covalent radii plus 0.1 Å, and hollows of different stacking aren't told apart. Wavenumbers are with the slab held still, so by the reduced mass the stretch of a bond to one of its atoms is too low, by up to about half where that atom is much the lighter. The layer is held still too, so the stretch of a heavy atom's bond to one of its light atoms can be several times too low. The layer serves as the surface. Its atoms stay near their places in the lowest arrangement found in which all touch the slab, and none of the slab's moves by over about 1.8 Å. Each energy is taken against that layer alone. Whatever the equation names is added to the whole layer. Whether such a layer would form, or last at a process's temperature, isn't tested here.", "the_layer_alone_in_rev-vdW-DF2": {"copies_by_their_bonds": {"Ni to 1 Ni": 8, "Ni to 3 Ni and 2 Si": 4, "Ni to 3 Ni": 4, "Ni to 1 Ni and 1 Si": 4, "Ni to 4 Ni and 1 Si": 4}, "contacts_of_bonding_length_between_copies": {"Ni–Ni": 72}}, "known_errors": ["Against 9 binding energies of H, O and small molecules on Ru, Rh and Ir, derived from measurements, the mean absolute error was 0.33 eV (29% of the mean size) in rev-vdW-DF2, 0.49 (43%) in r²SCAN+rVV10, 0.33 (29%) in optB88-vdW and 0.29 (25%) in RPBE. In rev-vdW-DF2, all of them were too strong. RPBE's error is mostly that of NH₃ and two alkanes, which it binds too weakly or not at all. In rev-vdW-DF2, 7 differences between them of over 0.2 eV (0.61 on average) were 25% off, and 100% had the right sign. So rev-vdW-DF2 missed our pass mark (0.2 eV and 25%, with differences under 50% off and 85% right in sign). Trends between faces are barely tested. No measured case had a halogen, a precursor or a large ligand, or was on Mo or a compound.", "That check is of clean faces. Among spectators only two values were checked, water's binding among O on Ru and CO's barrier to burning among O on Rh (with 0.44 of a layer, against the measured 0.5), and the mean absolute error was 0.18 eV (20% of the mean size) in rev-vdW-DF2, 0.33 (37%) in r²SCAN+rVV10, 0.18 (21%) in optB88-vdW and 0.27 (30%) in RPBE. These are too few for a pass.", "A lower arrangement may exist. A fragment that is no step's reactant has seldom had such a start.", "Of 161 random states and tops on covered faces, a search twice as long from another seed found one lower by over 0.1 eV for 29 (18%), by 1.12 eV at most, and only a higher one for 25. It found one for 1 of the 2 that had none.", "In 14 random cases with no spin in the narrower cells, VASP's r²SCAN+rVV10 gave the saddles' heights over their two ends within 0.008 eV of this program's on average (1.0% of their mean size), and 0.04 eV at worst."], "search": "The learned potential PET-MAD relaxed 32 starts. Another learned potential relaxed the lowest again, with more starts. DFT relaxed 5 of the proposed structures.", "reaction": "I(g) → I*", "its_energy_eV": {"covered": {"rev-vdW-DF2": -3.31, "r²SCAN+rVV10": -3.45, "optB88-vdW": -3.24, "RPBE": -2.58, "range": "0.87 eV, 28% of their mean size (0.21 eV without RPBE)", "signs": "agree"}, "clean": {"rev-vdW-DF2": -3.11, "r²SCAN+rVV10": -3.24, "optB88-vdW": -3.06, "RPBE": -2.54}}, "rise_from_the_clean_face_eV": {"rev-vdW-DF2": -0.19, "r²SCAN+rVV10": -0.21, "optB88-vdW": -0.18, "RPBE": -0.04, "range": "0.17 eV, 110% of their mean size (0.03 eV without RPBE)", "signs": "agree"}, "in_rev-vdW-DF2": {"bonded": "I to 5 Ni", "bonded_on_the_clean_face": "I to 2 Ni", "bonds_to_the_slab_Å": {"I1–Ni(l)": [2.6, 2.6, 2.72, 2.72, 3.02]}, "bader_charge_e": -0.13, "work_function_eV": {"the_layer_alone": 4.95, "with_it": 4.75}, "moment_of_the_cell_μB": {"the_layer_alone": 10.81, "with_it": 10.54}, "wavenumbers_cm-1": "47 74 92", "structure_Å": "I1 0.00 0.00 3.48; Ni(l) 0.09 0.09 0.47; Ni(l) -0.46 2.17 1.90; Ni(l) 2.19 -0.34 1.90; Ni(l) 0.59 -2.01 1.94; Ni(l) -2.04 0.48 1.94"}, "doubts": ["Some of these results are doubtful; see the notes after them."], "notes_on_the_results": {"doubts": ["I* has a moment in r²SCAN+rVV10 that differs from rev-vdW-DF2's by over 2 μB, so that energy may include the slab's own magnetism.", "The layer alone has a moment in r²SCAN+rVV10 that differs from rev-vdW-DF2's by over 2 μB, so that energy may include the slab's own magnetism."]}, "run_times": ["a search for a fragment's layers with the learned potential PET-MAD (97 atoms): 2,556 s on 16 vCPUs (AMD EPYC).", "anneals by molecular dynamics, and relaxations with a learned potential, and not DFT (96 atoms): 114 s on one shared H100.", "relaxations with a learned potential, and not DFT, 2 runs (96 to 97 atoms): 1 to 5 s each on one shared H100.", "rev-vdW-DF2 relaxation of a slab in our DFT code, 9 runs (96 to 97 atoms): 175 to 788 s each on 16 vCPUs (AMD EPYC, Intel Xeon).", "rev-vdW-DF2 single point on a slab in our DFT code, with a search for lower electronic states, 4 runs (96 to 97 atoms): 354 to 910 s each on 16 vCPUs (AMD EPYC, Intel Xeon).", "a search for a fragment's poses with the learned potential PET-MAD (97 atoms): 168 s on 16 vCPUs (Intel Xeon).", "r²SCAN+rVV10 single point on a slab in our DFT code, with a search for lower electronic states, 2 runs (96 to 97 atoms): 1,243 to 1,570 s each on 16 vCPUs (AMD EPYC, Intel Xeon).", "optB88-vdW single point on a slab in our DFT code, with a search for lower electronic states, 2 runs (96 to 97 atoms): 255 to 943 s each on 16 vCPUs (AMD EPYC, Intel Xeon).", "RPBE single point on a slab in our DFT code, with a search for lower electronic states, 2 runs (96 to 97 atoms): 274 to 342 s each on 16 vCPUs (AMD EPYC, Intel Xeon).", "rev-vdW-DF2 force constants of an adsorbate by finite differences in our DFT code (97 atoms): 345 s on 16 vCPUs (Intel Xeon)."]}